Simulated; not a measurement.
{"subject": "Segregation of W in place of Si to the coincidence interface of tetragonal WSi2(110) with N-terminated TiN(111)", "series": ["Guests in place of Si at the coincidence interface of tetragonal WSi2(110) with N-terminated TiN(111), in which the guest changes", "W in place of Si at the interfaces of WSi2 (C11b), in which the other material or the faces that meet changes"], "method": "Plane-wave PAW r²SCAN, at a cutoff of 510 eV, with no spin–orbit coupling, zero-point energy or entropy. The periodic cell has 141 sites and one guest for every 0.71 nm² of the interface, 9.0 Å from its images. Its size is fixed, and its second interface, whose atoms are held, is 14.3 Å away across the WSi2. The learned potential PET-MAD proposed forms at the interface from 72 starts. r²SCAN relaxed 8 of those forms, mostly the likeliest to be lowest. The perfect crystal, in a cell of 81 sites, was searched likewise. A guest beside a vacancy wasn't tried, and a large one may lie lower there. Nor was it tried on the sites of the TiN or inside that, where it may lie lower. Relaxations ran to 0.015 eV/Å, looser than the program's default, on 6 k-points with a Gaussian smearing of 0.25 eV. Each energy is a single point on 35 k-points, at a smearing of 0.15 eV, with a search for lower electronic states, extrapolated to no smearing. In those the program solves a few k-points and interpolates to the rest, which isn't its default, and the search's trials take a coarser mesh. The other cells' meshes are about as dense. The other methods are such single points on r²SCAN's lowest structures, scaled to their own volume of WSi2: PBEsol (480 eV, lengths × 0.9988) and RPBE (480 eV, lengths × 1.011). Neighbours are an element's atoms up to 1.25 times as far as its nearest. A segregation energy is a form's energy less that of the guest's lowest form in the perfect crystal, so a negative one means that the interface binds it. The perfect crystal's lowest form was also relaxed in r²SCAN in a cell of 432 sites. That changes its lowest energy by -0.16 eV in r²SCAN, -0.10 eV in PBEsol and -0.10 eV in RPBE, and the segregation energies count from there. Whether the guest would dissolve or precipitate isn't tested.", "known_errors": "In our tests on 6 cases at interfaces, twice the area moved the lowest segregation energy by 0.04 eV on average (8% of the mean size, and at most 0.11 eV), and the change in the work of separation by 0.07 eV on average (8% of the mean size, and at most 0.18 eV). Harder searches on other potentials found a form over 0.05 eV lower, in the bulk or at the interface, in none of 20 random cases, and on the faces in 4 of 20. None of those tests had a compound wire or SiO2. In MoSi2 and WSi2 a defect's energy can converge slowly with the cell's size. So a weak binding's sign may differ at a lower coverage. ", "lab_check": "Too few measurements could be compared to pass or fail our segregation energies at interfaces. Against the only one, a loosely measured enthalpy at Al's interface with Al₂O₃, r²SCAN bound the guest too weakly, by 57% of the measured size.", "clean_interface": {"method": "r²SCAN", "surface_cells_of_wire_and_partner": [4, 9], "angle_between_their_shortest_lattice_vectors_deg": 0.2, "wire_strain_percent": 0, "partner_principal_strains_percent": [1.2, 0.4], "wire_thickness_A": 14.3, "partner_thickness_A": 9.5, "wire_atoms_in_a_full_layer": 12, "wire_atoms_added_at_the_interface": 6, "wires_outer_layers": [{"atoms": 6, "spacing_from_the_partners_first_layer_A": 1.13}, {"atoms": 12, "spacing_from_the_partners_first_layer_A": 3.4}], "pairs_across_the_interface": {"Si-N": {"shortest_A": 1.7, "within_2.18_A": {"pairs_per_nm2": 12.7, "mean_A": 1.81}}, "Si-Ti": {"shortest_A": 2.63, "within_3.25_A": {"pairs_per_nm2": 14.1, "mean_A": 2.88}}, "W-N": {"shortest_A": 2.03, "within_2.8_A": {"pairs_per_nm2": 8.5, "mean_A": 2.15}}, "W-Ti": {"shortest_A": 2.76, "within_3.86_A": {"pairs_per_nm2": 8.5, "mean_A": 2.94}}}, "work_of_separation_J_m2": 3.21, "parted_face": "The faces keep the interface's own arrangement or number of atoms, so they aren't both perfect.", "work_of_adhesion_against_a_perfect_face_J_m2": 2.51, "work_of_parting_one_layer_within_the_wire_J_m2": 4.5, "found_by": "learned potentials' searches over translations and the number of the wire's formula units, with the lowest forms relaxed in r²SCAN. The orientation and termination were chosen, and the interface was kept sharp."}, "in_the_perfect_crystal": [{"form": "in place of Si", "r²SCAN": {"site_without_the_guest": {"neighbours": "9 Si at a mean 2.88 Å and 5 W at a mean 2.61 Å", "Voronoi_volume_A3": 13.4}, "guest_to_neighbours_A": {"Si": [2.6, 2.65, 2.67, 2.68, 2.7, 3.17, 3.17, 3.24, 3.24], "W": [2.61, 2.62, 2.64, 2.64, 2.67]}, "guest_Voronoi_volume_A3": 13.9, "largest_move_of_the_host_A": 0.05, "guest_Bader_charge_e": 0.38, "guest_Hirshfeld_moment_muB": 0.0}, "PBEsol": {"guest_Hirshfeld_moment_muB": 0.0}, "RPBE": {"guest_Hirshfeld_moment_muB": 0.0}}], "at_the_interface": [{"form": "in place of Si, 1.3 Å from the plane", "such_places_per_nm2": 1.41, "r²SCAN": {"site_without_the_guest": {"neighbours": "4 W at a mean 2.59 Å, 9 Si at a mean 2.92 Å and 1 N at a mean 3.20 Å", "Voronoi_volume_A3": 14.8}, "guest_off_that_site_A": 0.78, "guest_to_neighbours_A": {"N": [2.27], "Si": [2.68, 2.7, 2.71, 2.73, 2.73, 2.74, 3.26], "W": [2.69, 2.69, 2.72, 3.32]}, "guest_Voronoi_volume_A3": 15.1, "largest_move_of_the_host_A": 0.17, "guest_Bader_charge_e": 0.65, "guest_Hirshfeld_moment_muB": 0.0, "segregation_energy_eV": -3.11}, "PBEsol": {"guest_Hirshfeld_moment_muB": 0.0}, "RPBE": {"guest_Hirshfeld_moment_muB": 0.0}}, {"form": "in place of Si, on the plane", "such_places_per_nm2": 1.41, "r²SCAN": {"site_without_the_guest": {"neighbours": "1 N at a mean 1.70 Å", "Voronoi_volume_A3": 16.1}, "guest_off_that_site_A": 1.19, "guest_to_neighbours_A": {"N": [2.0, 2.16, 2.34], "Si": [2.5, 2.66], "W": [2.7, 2.75]}, "guest_Voronoi_volume_A3": 13.6, "largest_move_of_the_host_A": 0.25, "guest_Bader_charge_e": 1.1, "guest_Hirshfeld_moment_muB": 0.0, "segregation_energy_eV": -3.07}}, {"form": "in place of Si, 0.3 Å from the plane, towards the TiN", "such_places_per_nm2": 1.41, "r²SCAN": {"site_without_the_guest": {"neighbours": "3 N at a mean 1.84 Å", "Voronoi_volume_A3": 12.4}, "guest_to_neighbours_A": {"N": [1.9, 1.97, 2.11]}, "guest_Voronoi_volume_A3": 13.6, "largest_move_of_the_host_A": 0.28, "guest_Bader_charge_e": 1.39, "guest_Hirshfeld_moment_muB": 0.0, "segregation_energy_eV": -3.03}}, {"form": "in place of Si, 0.2 Å from the plane, towards the TiN", "such_places_per_nm2": 1.41, "r²SCAN": {"site_without_the_guest": {"neighbours": "2 N at a mean 1.77 Å", "Voronoi_volume_A3": 13.5}, "guest_off_that_site_A": 0.52, "guest_to_neighbours_A": {"N": [1.91, 1.95, 2.22], "W": [2.6, 2.95]}, "guest_Voronoi_volume_A3": 13.5, "largest_move_of_the_host_A": 0.14, "guest_Bader_charge_e": 1.33, "guest_Hirshfeld_moment_muB": 0.0, "segregation_energy_eV": -2.9}}, {"form": "in place of Si, 0.3 Å from the plane, towards the TiN (the tightest site)", "such_places_per_nm2": 1.41, "r²SCAN": {"site_without_the_guest": {"neighbours": "3 N at a mean 1.84 Å and 3 W at a mean 2.76 Å", "Voronoi_volume_A3": 11.8}, "guest_to_neighbours_A": {"N": [1.95, 1.95, 2.07], "W": [2.58, 2.79, 2.94]}, "guest_Voronoi_volume_A3": 13.2, "largest_move_of_the_host_A": 0.22, "guest_Bader_charge_e": 1.31, "guest_Hirshfeld_moment_muB": 0.0, "segregation_energy_eV": -2.82}}, {"form": "in place of Si, 1.4 Å from the plane", "such_places_per_nm2": 1.41, "r²SCAN": {"site_without_the_guest": {"neighbours": "5 Si at a mean 2.68 Å and 4 W at a mean 2.62 Å", "Voronoi_volume_A3": 16.0}, "guest_off_that_site_A": 0.7, "guest_to_neighbours_A": {"Si": [2.49, 2.62, 2.73, 2.76, 3.11], "W": [2.68, 2.77, 2.8, 3.21], "N": [2.9, 3.28]}, "guest_Voronoi_volume_A3": 16.5, "largest_move_of_the_host_A": 0.14, "guest_Bader_charge_e": 0.44, "guest_Hirshfeld_moment_muB": 0.0, "segregation_energy_eV": -2.5}}, {"form": "in place of Si, 0.9 Å from the plane (the roomiest site)", "such_places_per_nm2": 1.41, "r²SCAN": {"site_without_the_guest": {"neighbours": "4 Si at a mean 2.58 Å and 4 W at a mean 2.62 Å", "Voronoi_volume_A3": 16.8}, "guest_off_that_site_A": 1.19, "guest_to_neighbours_A": {"N": [2.2], "Si": [2.61, 2.81, 2.84, 2.92], "W": [2.65, 2.72, 3.11]}, "guest_Voronoi_volume_A3": 17.3, "largest_move_of_the_host_A": 0.36, "guest_Bader_charge_e": 0.78, "guest_Hirshfeld_moment_muB": 0.0, "segregation_energy_eV": -2.17}}], "lowest_form": {"segregation_energy_eV": {"r²SCAN": -3.11, "PBEsol": -2.99, "RPBE": -2.81}, "agreement": "The methods agree on the sign. In r²SCAN, PBEsol and RPBE the interface binds the guest. They span 0.30 eV, or 10% of the largest."}, "cohesion": {"method": "The cell is parted between its two materials by 13 Å of vacuum, with a dipole correction, and relaxed. The change in the work of separation is the guest's energy on the faces less that in its lowest form at the interface (Rice and Wang's measure), so a positive one strengthens it and a negative one embrittles it. This is ideal brittle parting, with no plasticity, and it matters only as far as the guest gathers there. r²SCAN relaxed 5 forms on the faces, all but one from the potential. The two materials stay joined at the cell's second interface.", "lab_check": "This sort missed its lab check, of the sign of a guest's effect on adhesion. With the guest in the lowest form that counted on either face, r²SCAN (in some cases r²SCAN+rVV10) had the right sign in 12 of 13 cases where it lowers a measured adhesion, and in 6 of 11 where it raises one (3 of 11 before we found values on oxides' faces unsound, and stopped counting them). With the guest kept on the wire's face those were 9 of 13 and 9 of 11. Most of the measurements are loose, and a bare face can be far more reactive than a real one.", "doubts": ["Some of these results are doubtful; see the notes after them."], "with_the_guest_on_the_face_of_the_wire": {"form": "in place of Si, 1.8 Å beneath the outermost plane of the face of WSi2", "r²SCAN": {"site_without_the_guest": {"neighbours": "6 Si at a mean 2.76 Å and 4 W at a mean 2.62 Å", "Voronoi_volume_A3": 16.2}, "guest_off_that_site_A": 0.77, "guest_to_neighbours_A": {"Si": [2.63, 2.65, 2.69, 2.73, 2.79, 2.79], "W": [2.71, 2.74, 2.76, 3.36]}, "guest_Voronoi_volume_A3": 17.7, "largest_move_of_the_host_A": 0.47, "guest_Bader_charge_e": 0.49, "guest_Hirshfeld_moment_muB": 0.02, "change_in_work_function_eV": 0.1, "segregation_energy_eV": -4.01}, "PBEsol": {"guest_Hirshfeld_moment_muB": 0.0}, "RPBE": {"guest_Hirshfeld_moment_muB": 0.0}, "change_in_work_of_separation_eV_per_guest": {"r²SCAN": -0.91, "PBEsol": -0.88, "RPBE": -0.86}}, "with_the_guest_on_the_face_of_the_other_material": {"form": "1.0 Å beyond the outermost plane of the face of TiN, with one Si site left empty on the other face", "r²SCAN": {"site_without_the_guest": {"neighbours": "3 W at a mean 2.50 Å"}, "guest_to_neighbours_A": {"N": [1.84, 1.84, 1.84]}, "largest_move_of_the_host_A": 0.35, "guest_Bader_charge_e": 1.87, "guest_Hirshfeld_moment_muB": 0.81, "change_in_work_function_eV": -1.82}, "PBEsol": {"guest_Hirshfeld_moment_muB": 0.74}, "RPBE": {"guest_Hirshfeld_moment_muB": 0.78}}, "notes_on_the_results": {"doubts": ["So its faces are metastable, and the value of a guest that disturbs them is unsure by up to about 0.8 eV."]}}, "structure": {"about": "The lowest form at the interface, relaxed in r²SCAN, in Å, from the guest outwards. The interface is normal to z.", "cell": [[9.029, 0.0, 0.0], [4.46, 7.851, 0.0], [0.211, 0.855, 23.809]], "atoms": "W 0.00 0.00 0.00; N -0.40 -0.28 2.21; Si -0.19 -2.07 1.69; W 2.22 1.30 -0.81; W -0.01 -2.60 -0.72; Si -1.98 0.74 1.67; Si 2.23 -1.27 -0.86; W -2.26 1.32 -0.76; Si 2.01 0.95 1.59; Si -0.04 2.60 -0.84; Si -2.27 -1.27 -0.85; Si 1.07 0.67 -3.00; W -1.14 -0.62 -3.05; Si 1.10 -1.94 -3.03; N 1.45 2.32 2.60; Si -1.17 1.97 -3.04; N 2.75 -0.13 2.71; N -1.73 2.23 2.66; N 1.20 -2.69 2.65; N -3.11 -0.14 2.70; N -1.54 -2.84 2.58; Ti -0.17 1.59 3.86; Ti 1.43 -1.12 3.89; Ti -1.73 -1.12 3.86; Si 4.47 -0.02 -0.76; Si -2.38 -3.80 -0.73; Si -1.12 -3.24 -2.99; Si 2.28 -3.90 -0.79; W 3.36 -0.61 -3.07; Si -3.41 0.69 -3.02; W 1.10 3.30 -3.05; W 3.16 3.27 1.35; Si 3.34 1.99 -3.05; Si -3.38 -1.92 -3.11; Ti 2.93 1.56 3.96; N 1.32 0.66 5.03; Si 4.53 2.55 -0.69; W -4.55 -2.56 -0.97; Si -0.03 0.03 -5.32; Ti -3.27 1.56 3.91; N -1.66 0.64 5.04; Ti -0.11 -3.75 3.91; N -0.15 -1.94 5.06; N 4.37 2.35 2.74; Si 2.24 -1.27 -5.31; W -0.01 -2.59 -5.31; Si -2.25 -1.27 -5.32; W 2.22 1.34 -5.32; W -2.29 1.34 -5.31; Si -0.03 2.65 -5.32; N -0.18 3.27 4.98; Ti -4.64 -1.02 3.67; N 2.85 -1.95 4.99; Ti -3.12 -3.75 3.65; N -4.69 -2.85 2.72; N -3.18 -1.97 4.97; Ti -0.15 -0.21 6.28; Si -5.35 -3.12 1.18; N 2.79 3.31 5.05; N 4.36 0.61 5.07; Ti 1.31 2.40 6.24; Ti 2.83 -0.20 6.27; W 5.84 3.37 1.48; Ti -1.69 2.39 6.27; Si 4.48 0.03 -5.32; Si 2.25 -3.90 -5.32; Si -2.26 -3.90 -5.32; Ti 1.34 -2.83 6.28; Ti -3.17 -0.21 6.26; Ti -1.68 -2.83 6.22; W 5.58 3.29 -3.02; Si -5.65 -3.24 -3.08; Si 4.48 2.65 -5.31; W -4.52 -2.59 -5.33; N -0.18 1.54 7.48; W -1.15 -0.62 -7.56; N 1.34 -1.09 7.50; Si 1.12 0.70 -7.60; N -1.67 -1.10 7.46; Si 1.10 -1.95 -7.58; Si -1.16 1.99 -7.57; Ti 4.36 2.40 6.29; N 2.82 1.54 7.47; Ti -6.22 -3.75 3.78; Ti -4.65 -2.83 6.17; N -3.18 1.53 7.51; W 3.37 -0.63 -7.57; Si -1.13 -3.24 -7.58; Si -3.40 0.69 -7.57; W 1.08 3.30 -7.59; N 5.86 3.28 5.09; Si 3.33 1.99 -7.59; Si -3.40 -1.95 -7.60; N 1.29 4.15 7.45; N -1.69 4.14 7.46; Ti 1.33 0.63 8.69; N -4.67 -1.11 7.44; Ti -0.14 -1.94 8.70; Ti -1.67 0.65 8.79; Ti -0.18 3.28 8.71; Ti 2.83 -1.95 8.68; Ti -3.17 -1.98 8.69; N 4.31 4.15 7.47; Ti 2.81 3.27 8.66; N -0.18 -0.19 9.77; Ti 4.32 0.64 8.75; Si -0.03 0.04 -9.85; W 5.60 3.29 -7.57; Si -5.63 -3.24 -7.61; W -0.02 -2.60 -9.79; W -2.27 1.35 -9.79; Si 2.26 -1.27 -9.81; N 2.88 -0.20 9.77; Si -2.26 -1.30 -9.86; W 2.22 1.34 -9.86; N -1.60 2.45 9.79; N -3.19 -0.34 9.74; N 1.37 -2.85 9.76; Si -0.02 2.66 -9.93; N 1.33 2.42 9.91; N -1.67 -2.84 9.84; Si 4.47 0.02 -9.78; Si 2.27 -3.91 -9.84; N 4.21 2.46 9.74; Si -2.28 -3.91 -9.99; Ti 5.83 3.29 8.83; Si 4.46 2.67 -9.85; W -4.52 -2.60 -9.86; N -4.65 -2.82 9.91; Si 1.32 1.57 11.56; Si -0.95 -2.42 11.51; W -0.86 0.19 11.80; Si -1.07 2.78 11.53; Si -3.16 -0.90 11.48; Si 1.13 -1.93 -11.89; W 1.32 4.17 11.40; W 3.53 0.20 11.77; Si -3.43 0.67 -11.85; Si 3.75 2.77 11.47; Si -5.40 -2.41 11.56; W 5.81 4.24 11.81"}, "run_times": ["relaxations with the learned potential PET-MAD, which propose the guest's sites, 3 runs (81 to 141 atoms): 54 to 641 s each on 16 vCPUs (AMD EPYC).", "r²SCAN relaxation, 22 runs (81 to 141 atoms): 79 to 1,629 s each on 8 vCPUs (AMD EPYC, AMD EPYC 9755, Intel Xeon).", "r²SCAN single point, with a search for lower electronic states, in the DFT code, 4 runs (81 atoms): 194 to 464 s each on 8 vCPUs (AMD EPYC, Intel Xeon).", "PBEsol stresses of the perfect crystal, for its lattice, in the DFT code (3 atoms): 22 s on 16 vCPUs (AMD EPYC).", "PBEsol single point, with a search for lower electronic states, in the DFT code, 4 runs (81 atoms): 87 to 263 s each on 8 vCPUs (AMD EPYC, Intel Xeon).", "RPBE stresses of the perfect crystal, for its lattice, in the DFT code (3 atoms): 25 s on 16 vCPUs (AMD EPYC).", "RPBE single point, with a search for lower electronic states, in the DFT code, 4 runs (81 atoms): 119 to 252 s each on 8 vCPUs (AMD EPYC).", "r²SCAN single point, with a search for lower electronic states, in the DFT code, 8 runs (141 atoms): 541 to 796 s each on 16 vCPUs (AMD EPYC, Intel Xeon).", "PBEsol single point, with a search for lower electronic states, in the DFT code, 4 runs (141 atoms): 25 to 34 s each on one H200.", "RPBE single point, with a search for lower electronic states, in the DFT code, 4 runs (141 atoms): 30 to 41 s each on one H200.", "r²SCAN single point, with a search for lower electronic states, in the DFT code, 2 runs (141 atoms): 55 to 76 s each on one H200.", "r²SCAN single point, with a search for lower electronic states, in the DFT code, 4 runs (141 to 432 atoms): 44 to 110 s each on one H100.", "r²SCAN relaxation, 2 runs (141 to 432 atoms): 17 to 29 s each on one H100.", "PBEsol single point, with a search for lower electronic states, in the DFT code, 3 runs (141 to 432 atoms): 22 to 45 s each on one H100.", "RPBE single point, with a search for lower electronic states, in the DFT code, 3 runs (141 to 432 atoms): 22 to 46 s each on one H100."]}